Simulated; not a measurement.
{"formula": "LaAsSe3", "space_group": "Pnma", "property": "band gap", "method": {"name": "HSE06, without phonons or spin–orbit coupling, but for the values that name the coupling", "program": "dft", "known_error": "In our tests on 27 semiconductors to which it gave under 1 eV, HSE06 missed the measured gap by 0.2 eV on average."}, "notes": ["HSE06's band edges were sought on its k-mesh, at points where the ground state's bands lie at or near their edges, and where its own levels pointed to a narrower gap. So a place that symmetry doesn't fix is usually taken from those bands, and is only rough.", "Coordinates of k are in the reciprocal axes of the conventional cell."], "structure": {"cell": {"a": 8.35, "b": 4.171, "c": 14.106}, "sites": [["La", "4c", 0.0956, 0.25, 0.165], ["As", "4c", 0.3455, 0.25, 0.9348], ["Se", "4c", 0.1869, 0.25, 0.7853], ["Se", "4c", 0.3453, 0.25, 0.5043], ["Se", "4c", 0.48, 0.25, 0.1258]], "relaxed_in": "r²SCAN", "starting_structure": "a calculated one from the Alexandria database"}, "values": {"band_gap_eV": 0.72, "gap_type": "indirect", "valence_top_at": "near k = (0, 0.29, 0)", "conduction_bottom_at": "near k = (0.23, 0, 0)", "least_direct_gap_eV": 1.02, "least_direct_gap_at": "near k = (0.3, 0, 0)", "band_gap_with_spin_orbit_eV": 0.7}, "ground_state": {"method": "r²SCAN", "program": "dft", "energy_above_hull_meV_per_atom": 78, "band_gap_eV": 0.48, "magnetic_order": "none"}, "notes_on_the_results": {"notes": ["The gap with spin–orbit coupling is HSE06's, less the 0.02 eV that the coupling takes from the gap in r²SCAN on this structure."]}, "run_times": {"this_property": ["HSE06 single point with band energies (20 atoms, 32 k-points, bands at 7 k-points): 56 s on 32 vCPUs (AMD EPYC).", "r²SCAN+SOC single point with band energies (20 atoms, 36 k-points, with a search for the band edges over many further k-points): 38 s on 16 vCPUs (AMD EPYC).", "Together these used 40 vCPU-minutes.", "Of these, the runs added for a study of the band edges with spin–orbit coupling (methods run: r²SCAN+SOC) used 10 vCPU-minutes.", "A calculation may also rest on runs that weren't added for it."]}}